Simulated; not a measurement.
{"formula": "In3AlN4", "space_group": "Cm", "property": "point defect", "of": {"defect": "In on Al's site"}, "method": {"name": "r²SCAN supercell at one k-point, searched from several starting structures in PBEsol, relaxed in VASP, given its energies by single points in our DFT code, corrected for its size, and set against HSE06's band edges", "program": "VASP 6.6.1 for the supercells' structures, with our DFT code for their energies, our DFT code for the band edges and the permittivity, and pydefect 0.10.1 for the correction", "known_error": "This sort of defect wasn't checked systematically, but donors' levels deeper than 0.1 eV were 0.4 eV from measured ones on average, and anion vacancies' 0.6 eV; formation energies were 0.5 eV off for Schottky and Frenkel pairs, nearly all in halides, and a like calculation of neutral oxygen vacancies was 0.8 eV off. All those tests but the oxygen vacancies' had VASP's energies for the supercells, and not our DFT code's. The cells weren't relaxed again in our DFT code, which would usually change the energies only slightly."}, "notes": ["Charges from +2 to −2 were calculated, in a supercell of 72 atoms whose images lie 10.3 Å apart. There, at one mean-value k-point, away from Γ, VASP relaxed 15 defect structures with PBEsol, and then, with r²SCAN, the best at each charge that the defect held. A relaxation stops, often at its first step in the second functional, once it is predicted to gain under 4 meV more in the first or 8 meV in the second, and that gain is counted. One that runs out of steps may have up to 50 meV left. The size correction (after Kumagai and Oba) uses a static permittivity of 11.2 to 12.2 by axis.", "An electron that might trap itself beside it wasn't sought. Only the nearest neighbours are listed, so longer bonds may be left out."], "caution": "Some of these results are doubtful; see the notes after them.", "structure": {"cell": {"a": 12.596, "b": 3.421, "c": 5.952, "beta": 117.86}, "sites": [["In", "2a", 0, 0, 0], ["In", "2a", 0.2424, 0, 0.9055], ["In", "2a", 0.4867, 0, 0.4897], ["Al", "2a", 0.7442, 0, 0.4169], ["N", "2a", 0.1964, 0, 0.2227], ["N", "2a", 0.4326, 0, 0.0973], ["N", "2a", 0.6818, 0, 0.6555], ["N", "2a", 0.9157, 0, 0.5901]], "relaxed_in": "r²SCAN", "starting_structure": "an ordered model of a disordered alloy, made by putting other elements into a structure from the Materials Project or the Crystallography Open Database and relaxing it with the learned potential PET-OMat"}, "values": {"host_band_gap_eV": 1.41, "stable_charges": [0], "transition_levels": [], "formation_energy_with_fermi_level_at_valence_band_top_eV": {"0": -0.63}, "formation_energy_with_fermi_level_in_mid_gap_eV": -0.63, "growth_for_these_energies": {"chemical_potentials_from_elements_at_0_K_eV": {"In": 0.0, "Al": -3.06}, "in_equilibrium_with": ["the phases into which the crystal would decompose, in its place", "elemental In", "solid AlN from the Materials Project"]}}, "ground_state": {"method": "r²SCAN", "program": "our DFT code", "energy_above_hull_meV_per_atom": 69, "magnetic_order": "none"}, "notes_on_the_results": {"notes": ["Its formation energy is below zero at every Fermi level, so either the crystal takes up this defect in bulk, or a competing phase that would limit it isn't listed.", "Aligned by the mean electrostatic potential, HSE06's valence-band top lies 0.52 eV below r²SCAN's, and its conduction-band bottom 0.14 eV above r²SCAN's, whose gap is 0.75 eV with the supercell's settings. Unless it is said below, a deep level stays put while those edges move, so its depth changes by that edge's shift.", "The formation energies and levels are from single points in our DFT code with r²SCAN, at the same k-point, on the structures that VASP relaxed: the perfect cell's and the defect's at charges of +2, +1 and 0. The elements' energies are our DFT code's too, as the chemical potentials are. The structures, the spins and the orbitals that decide which states count are VASP's. So are r²SCAN's own gap and band edges above.", "The defect is neutral at every Fermi level, with no level in the gap.", "At a charge of 0, it has 4 N at 2.15 to 2.21 Å, where Al had 4 N at 1.91 to 1.99 Å.", "By these energies the crystal can't form from N₂ at 1000 K and 1 bar (−1.03 eV for N), so, of the growths that its competing phases allow, the one that needs the least of that gas is taken, whether or not it is the best. These energies put the crystal 69 meV per atom above its competing phases of other formulas, so it is taken as level with them, which narrows the chemical potentials' range or fixes them.", "With the Fermi level at the valence-band top, the formation energy is 1.96 eV at a charge of +2 and 3.12 eV at +1. By these runs those charges are never stable, and in a larger cell the defect may not keep them.", "No growth is in equilibrium with so unstable a crystal. Its own atoms' chemical potentials are on average 0.07 eV higher than those that are used, and one element's may be several times that, which would shift the formation energies, but not the levels.", "The remaining notes are on the crystal's structure and ground state.", "At its size, the gap in r²SCAN is typically 20 to 40% too narrow, by our tests, and can be under half the real one."]}, "run_times": {"this_property": ["Our DFT code, r²SCAN single point, 5 runs: from 5 s (8 atoms, 80 k-points) to 93 s (72 atoms, 1 k-point, spin-polarised, charged cell) on 4 vCPUs, summing to 3.5 min.", "Our DFT code, HSE06 single point (8 atoms, 135 k-points): 39 s on 16 vCPUs (AMD EPYC).", "Our DFT code, r²SCAN single point with band energies (8 atoms, 225 k-points, bands at 4 k-points): 9 s on 4 vCPUs (AMD EPYC).", "Our DFT code, r²SCAN DFPT Γ-point phonons, permittivity and Born charges with their ground state (8 atoms, 384 k-points, 384-point k-mesh for the density and further k-points of its own for the field's response): 61 s on 16 vCPUs (AMD EPYC).", "pydefect, finite-size charge corrections, 15 runs: 2 to 3 s each on 4 vCPUs (Intel Xeon), summing to 31 s.", "Its runs, timed or not, include those on the perfect crystal, and any on an element, but not those behind its hull of competing phases."]}}